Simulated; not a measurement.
{"formula": "BaPdV2O8", "space_group": "P-3", "property": "spin–orbit splittings at the band edges", "method": {"name": "r²SCAN with spin–orbit coupling", "program": "dft", "known_error": "In our tests on 11 semiconductors with no atom heavier than tellurium, r²SCAN's split-off energies were typically 5% under the measured ones (in Carrier and Wei, arXiv:cond-mat/0403409), while its gaps are usually too narrow, and its spin splittings have had only one test against measurement (Sakano et al., arXiv:1205.3005)."}, "notes": ["The bands, and so the gap, were made self-consistent with spin–orbit coupling, with no atom moved.", "The crystal has an inversion, which with time reversal keeps every level twofold, so no band's spins are split.", "Coordinates of k are in the reciprocal axes of the conventional cell.", "The remaining notes are on the crystal's structure and ground state.", "In our tests on thirteen oxides of pentavalent V, the gap in r²SCAN was from 13% narrower than the measured one to 30% wider, and more often wider."], "values": {"r²SCAN_gap_without_the_coupling_eV": 2.1, "r²SCAN_gap_with_the_coupling_eV": 2.09, "valence_top_at": "near k = (0.67, −0.33, 0.42)", "conduction_bottom_at": "near k = (0.31, −0.13, 0.27)", "valence_spin_splitting_meV": 0, "valence_spin_splitting_coefficient_α_eV_Å": 0, "conduction_spin_splitting_meV": 0, "conduction_spin_splitting_coefficient_α_eV_Å": 0}, "structure": {"cell": {"a": 5.148, "c": 7.414}, "sites": [["Ba", "1a", 0, 0, 0], ["Pd", "1b", 0, 0, 0.5], ["V", "2d", "1/3", "2/3", 0.2785], ["O", "2d", "1/3", "2/3", 0.0553], ["O", "6g", 0.0368, 0.3176, 0.3366]], "relaxed_in": "r²SCAN", "starting_structure": "a calculated one from the Alexandria database"}, "ground_state": {"method": "r²SCAN", "program": "dft", "energy_above_hull_meV_per_atom": 23, "magnetic_order": "none"}, "notes_on_the_results": {"notes": ["Without the coupling, neither edge is a threefold level that lies clear of the other bands, so no split-off energy is given."]}, "run_times": {"this_property": ["r²SCAN+SOC single point with band energies (12 atoms, 75 k-points, with a search for the band edges over many further k-points): 13 s on 16 vCPUs (AMD EPYC)."]}}